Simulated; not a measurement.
{"formula": "CdZn2(PO4)2", "space_group": "P-1", "property": "spin–orbit splittings at the band edges", "method": {"name": "r²SCAN with spin–orbit coupling", "program": "dft", "known_error": "In our tests on 11 semiconductors with no atom heavier than tellurium, r²SCAN's split-off energies were typically 5% under the measured ones (in Carrier and Wei, arXiv:cond-mat/0403409), while its gaps are usually too narrow, and its spin splittings have had only one test against measurement (Sakano et al., arXiv:1205.3005)."}, "notes": ["The bands, and so the gap, were made self-consistent with spin–orbit coupling, with no atom moved.", "The crystal has an inversion, which with time reversal keeps every level twofold, so no band's spins are split.", "Coordinates of k are in the reciprocal axes of the conventional cell.", "The remaining notes are on the crystal's structure and ground state.", "The gap in r²SCAN is typically 20 to 30% too narrow, by our tests."], "values": {"r²SCAN_gap_without_the_coupling_eV": 3.46, "r²SCAN_gap_with_the_coupling_eV": 3.46, "valence_top_at": "near k = (0.28, 0.12, −0.47)", "conduction_bottom_at": "Γ", "valence_spin_splitting_meV": 0, "valence_spin_splitting_coefficient_α_eV_Å": 0, "conduction_spin_splitting_meV": 0, "conduction_spin_splitting_coefficient_α_eV_Å": 0}, "structure": {"cell": {"a": 5.15, "b": 5.221, "c": 6.483, "alpha": 74.93, "beta": 86.01, "gamma": 65.24}, "sites": [["Cd", "1a", 0, 0, 0], ["Zn", "2i", 0.2945, 0.2438, 0.3127], ["P", "2i", 0.3447, 0.3798, 0.7732], ["O", "2i", 0.1165, 0.6867, 0.6783], ["O", "2i", 0.2565, 0.244, 0.9921], ["O", "2i", 0.3657, 0.6048, 0.2007], ["O", "2i", 0.3844, 0.1699, 0.6302]], "relaxed_in": "r²SCAN", "starting_structure": "a calculated one from the Open Quantum Materials Database"}, "ground_state": {"method": "r²SCAN", "program": "dft", "energy_above_hull_meV_per_atom": 8, "magnetic_order": "none"}, "notes_on_the_results": {"notes": ["Without the coupling, neither edge is a threefold level that lies clear of the other bands, so no split-off energy is given."]}, "run_times": {"this_property": ["r²SCAN+SOC single point with band energies (13 atoms, 75 k-points, with a search for the band edges over many further k-points): 24 s on 16 vCPUs (Intel Xeon)."]}}